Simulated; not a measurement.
{"material": "amorphous Fe₆₁B₂₁P₁₈", "nominal_atomic_percent": {"B": 21.0, "Fe": 61.0, "P": 18.0}, "how_its_cells_were_made": "The learned potential PET-OMat-S 1.0 cooled 4 melts of about 100 atoms (starting temperature 2100 to 2300 K) at 59 to 64 K/ps, with its pressure corrected to DFT's, to 45% of their starting temperature, and then to 300 K in a few ps. VASP, in r²SCAN at one k-point, with collinear spin from a ferromagnetic start, then relaxed each glass's atoms and volume at 0 K. So fast a quench leaves more disorder than a real glass has, and the composition may really crystallise or unmix.", "cell": "Number 4 of 4. One cell's values scatter about the glass's.", "atoms_in_the_cell": {"B": 22, "Fe": 62, "P": 18}, "structure": {"method": "A learned potential's quench, relaxed in r²SCAN by VASP.", "cubic_cell_side_angstrom": 10.202, "positions_angstrom": {"B": [[3.56, 1.5, 1.77], [9.54, 7.82, 3.86], [5.56, 8.1, 2.7], [4.77, 9.72, 9.94], [2.22, 7.18, 3.18], [6.02, 6.46, 1.9], [3.49, 0.47, 0.39], [9.19, 3.45, 8.65], [5.02, 5.13, 2.4], [8.32, 4.5, 1.07], [4.62, 3.57, 9.78], [9.17, 1.6, 8.54], [1.12, 9.25, 9.77], [9.67, 5.74, 5.94], [0.85, 4.35, 3.62], [0.5, 4.41, 5.64], [9.27, 6.58, 9.21], [1.54, 3.84, 0.7], [2.7, 8.69, 2.39], [9.97, 1.39, 1.28], [0.55, 7.45, 2.63], [2.18, 8.75, 8.47]], "Fe": [[9.65, 9.42, 2.41], [10.02, 3.45, 2.0], [5.36, 1.58, 0.31], [8.05, 8.47, 9.07], [0.23, 5.24, 7.84], [0.68, 6.19, 4.33], [5.87, 8.19, 0.61], [8.49, 6.76, 7.3], [6.26, 5.55, 7.03], [1.46, 5.57, 1.97], [7.69, 7.62, 2.72], [5.99, 0.12, 5.42], [6.84, 10.01, 2.74], [2.39, 8.89, 6.52], [1.25, 8.94, 3.97], [0.81, 2.56, 4.62], [7.82, 4.94, 9.03], [3.58, 4.5, 1.11], [10.07, 4.89, 10.18], [6.69, 2.36, 4.38], [5.59, 6.31, 4.1], [6.58, 8.21, 6.8], [2.9, 2.37, 0.01], [3.27, 0.31, 8.57], [2.23, 3.05, 2.45], [8.47, 9.65, 4.68], [4.92, 5.83, 9.78], [0.51, 2.44, 9.72], [3.0, 8.54, 0.16], [8.73, 1.62, 3.02], [8.4, 4.17, 6.74], [3.94, 6.96, 1.98], [8.09, 6.58, 4.89], [3.58, 1.2, 6.13], [3.89, 8.43, 4.19], [9.6, 0.07, 10.06], [0.61, 0.17, 7.85], [2.5, 6.68, 8.08], [9.02, 4.17, 4.39], [7.75, 6.47, 0.59], [7.93, 1.05, 6.87], [3.28, 5.29, 3.77], [4.28, 2.71, 7.99], [4.48, 8.21, 8.48], [4.31, 6.86, 6.17], [2.8, 0.96, 3.66], [5.64, 0.37, 8.13], [0.27, 7.99, 8.32], [4.37, 9.71, 1.95], [8.35, 2.54, 0.33], [0.02, 7.9, 5.88], [0.06, 2.54, 7.0], [6.21, 4.06, 0.78], [9.32, 5.81, 2.45], [4.77, 3.97, 5.6], [1.69, 0.05, 1.32], [4.74, 3.05, 2.92], [2.45, 4.45, 9.01], [2.26, 3.83, 6.54], [10.13, 7.68, 0.62], [7.15, 4.84, 2.8], [6.64, 2.89, 8.62]], "P": [[1.41, 0.39, 5.55], [4.51, 9.28, 6.55], [4.04, 5.02, 7.44], [7.57, 0.69, 9.2], [2.32, 7.09, 5.34], [6.46, 8.36, 4.52], [5.83, 2.1, 6.49], [8.8, 9.16, 7.05], [2.08, 2.16, 8.06], [3.08, 3.01, 4.59], [6.48, 7.03, 8.76], [6.8, 4.58, 5.05], [4.96, 0.79, 3.69], [8.88, 2.0, 5.18], [2.51, 6.35, 0.18], [6.8, 2.2, 2.07], [0.64, 1.06, 3.02], [8.02, 9.01, 0.98]]}}, "density": {"method": "The volume that VASP's r²SCAN gave after the learned potential's quench.", "known_error": "Against 31 measured amorphous metals it was 3% high on average, and its root-mean-square error in a change was 9%.", "g_per_cm3": 6.66}}